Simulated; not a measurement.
{"material": "amorphous Si₀.₇Y₀.₃O₁.₈₅ on InGaAs₂", "family": "amorphous insulators on silicon, germanium and other cubic channels", "design": {"channel": "InGaAs2", "host": "Si", "guest": "Y", "share": 0.3, "nitrogen": 0}, "what": "one periodic stack of amorphous Si₀.₇Y₀.₃O₁.₈₅ and InGaAs₂(001), with two interfaces", "formula": "Ga24In24Y16As40O110Si37", "method": "A stack is periodic, with two abrupt interfaces on InGaAs₂(001), and has no native oxide, interlayer, hydrogen or fixed charge. Both of the channel's faces end in Ga and In. The insulator has just enough extra anions to take the electrons of the faces' cut bonds. The channel is an unstrained, ordered cell of eight atoms, and not a random alloy. The insulator was melted and quenched between the faces by the learned potential PET-MAD, with every mass set to 25 u, under restraints that keep the channel whole, its back bonds free of anions, the anions apart and the film unpolarised. Then r²SCAN relaxed it for up to about eight steps at one k-point, with the channel's inner planes held, and lined up the two sides by the potentials at their atoms. The insulator's edges are medians over 6 cells of the glass alone, which PET-MAD quenched and r²SCAN relaxed. They are from PBE0 with 1/ε∞ of exact exchange, in one snapshot of PET-MAD's zero-point and 300 K vibrations. The channel's edges are HSE06's at r²SCAN's lattice, with the valence edge raised as spin–orbit coupling raises r²SCAN's. The code is our DFT code, but for the channel's lattice and spin–orbit shift and the glass's ε∞, which are VASP's.", "check_against_measurements": {"summary": "This method failed its check, against internal photoemission from one group on 12 channels and photoemission from seven groups on silicon. Between channels, a change in the insulator's conduction edge over the channel's valence edge was 0.68 eV off (root mean square), where 0.5 was allowed and predicting no change gives 0.70. A change of insulator was 0.69 eV off for electrons, against 0.64, and 0.87 for holes, against 0.92. Without silica, both were about twice as far off as predicting no change. Against internal photoemission, the conduction edges of insulators other than silica lay 0.5 eV too low on silicon, on average, and 0.5 eV too high on germanium. Barriers for holes were 0.7 eV too high on average, and Al₂O₃'s and HfO₂'s on silicon 0.9 to 2.3 eV too high. Nine of the alloy channels weren't compared, SiGe among them. The channel's gap, which the barrier for electrons subtracts, is unchecked, as are the density, the permittivity and the bonds.", "properties": {}}, "caveats": ["The potential feels no long-range field, and it sets where the ions near the interface end up, and so the interface's dipole. Melting eight pairs again in r²SCAN moved their mean barriers by up to 0.7 eV, and the standard errors leave that out.", "A stack has a gap if r²SCAN gives it over 0.3 eV at its one k-point. The others are averaged in, and the mean is unsound if they are the majority.", "By our own rule, a cell is partly crystallised if its cations' strongest Bragg peak is over half a perfect crystal's. Glassy ones have 0.15 to 0.4 of it, and some lie between.", "The hybrid's gaps of these glasses can miss those of real films by about 2 eV either way. Silica's is 9.9 eV against a measured 8.9 (Afanas'ev and Stesmans, 2000)."], "this_stack": {"electron_barrier_ev": 3.98, "hole_barrier_ev": 3.31, "r2scan_gap_at_one_k_point_ev": 1.52}, "mean_of_all_stacks": {"electron_barrier_ev": 3.739, "hole_barrier_ev": 3.553, "percent_with_a_gap": 100.0}, "partly_crystallised": false, "strongest_bragg_peak_of_the_cations": 0.23, "mean_atom_of_the_channel_faces": {"bonds_to_insulator_anions": 2.188, "bonds_to_insulator_cations": 0.125, "bonds_along_the_face": 0.0, "share_with_under_four_bonds": 0.062}, "largest_force_left_ev_angstrom": 0.069, "quench_ps": 13.8, "structure_from_learned_potential": {"lattice_angstrom": [[11.782, 0.0, 0.0], [0.0, 11.782, 0.0], [0.0, 0.0, 33.518]], "sites_fractional": [["Ga", 0.0454, 0.0017, 0.439], ["In", 0.2596, 0.2742, 0.4535], ["Ga", 0.0167, 0.495, 0.4291], ["In", 0.2119, 0.6932, 0.4391], ["Ga", 0.4938, 0.9984, 0.4415], ["In", 0.7933, 0.2731, 0.4371], ["Ga", 0.4935, 0.4845, 0.4381], ["In", 0.7479, 0.7444, 0.4247], ["As", 0.1344, 0.3637, 0.3923], ["As", 0.3837, 0.1375, 0.4022], ["As", 0.1202, 0.8571, 0.3936], ["As", 0.3916, 0.6279, 0.3983], ["As", 0.6291, 0.3774, 0.3962], ["As", 0.914, 0.1278, 0.3966], ["As", 0.616, 0.8903, 0.394], ["As", 0.896, 0.6237, 0.3894], ["Ga", 0.0102, 0.2532, 0.3496], ["In", 0.2553, 0.004, 0.3546], ["Ga", 0.0024, 0.7536, 0.3477], ["In", 0.2585, 0.5041, 0.3515], ["Ga", 0.5037, 0.2505, 0.3541], ["In", 0.7627, 0.0128, 0.3524], ["Ga", 0.5009, 0.7535, 0.3518], ["In", 0.7501, 0.5014, 0.3495], ["As", 0.1151, 0.125, 0.3076], ["As", 0.385, 0.375, 0.3076], ["As", 0.1151, 0.625, 0.3076], ["As", 0.385, 0.875, 0.3076], ["As", 0.6151, 0.125, 0.3076], ["As", 0.885, 0.375, 0.3076], ["As", 0.6151, 0.625, 0.3076], ["As", 0.885, 0.875, 0.3076], ["Ga", 0.0, 0.0, 0.2636], ["In", 0.25, 0.25, 0.2636], ["Ga", 0.0, 0.5, 0.2636], ["In", 0.25, 0.75, 0.2636], ["Ga", 0.5, 0.0, 0.2636], ["In", 0.75, 0.25, 0.2636], ["Ga", 0.5, 0.5, 0.2636], ["In", 0.75, 0.75, 0.2636], ["As", 0.1151, 0.375, 0.2197], ["As", 0.385, 0.125, 0.2197], ["As", 0.1151, 0.875, 0.2197], ["As", 0.385, 0.625, 0.2197], ["As", 0.6151, 0.375, 0.2197], ["As", 0.885, 0.125, 0.2197], ["As", 0.6151, 0.875, 0.2197], ["As", 0.885, 0.625, 0.2197], ["Ga", 0.0, 0.25, 0.1757], ["In", 0.25, 0.0, 0.1757], ["Ga", 0.0, 0.75, 0.1757], ["In", 0.25, 0.5, 0.1757], ["Ga", 0.5, 0.25, 0.1757], ["In", 0.75, 0.0, 0.1757], ["Ga", 0.5, 0.75, 0.1757], ["In", 0.75, 0.5, 0.1757], ["As", 0.1151, 0.125, 0.1318], ["As", 0.385, 0.375, 0.1318], ["As", 0.1151, 0.625, 0.1318], ["As", 0.385, 0.875, 0.1318], ["As", 0.6151, 0.125, 0.1318], ["As", 0.885, 0.375, 0.1318], ["As", 0.6151, 0.625, 0.1318], ["As", 0.885, 0.875, 0.1318], ["Ga", 0.9933, 0.0053, 0.0923], ["In", 0.2507, 0.2557, 0.0866], ["Ga", 0.9942, 0.507, 0.0883], ["In", 0.2586, 0.7443, 0.0865], ["Ga", 0.4943, 0.0034, 0.0871], ["In", 0.7426, 0.257, 0.0868], ["Ga", 0.4973, 0.5005, 0.0847], ["In", 0.7458, 0.7534, 0.0875], ["As", 0.1027, 0.3789, 0.0461], ["As", 0.3931, 0.1366, 0.0402], ["As", 0.1206, 0.8918, 0.0526], ["As", 0.3765, 0.6122, 0.0375], ["As", 0.6212, 0.3877, 0.0374], ["As", 0.8678, 0.1103, 0.0493], ["As", 0.603, 0.8707, 0.0436], ["As", 0.884, 0.6364, 0.0417], ["Ga", 0.9843, 0.2399, 0.0106], ["In", 0.2112, 0.0486, 0.0091], ["Ga", 0.0144, 0.7746, 0.0082], ["In", 0.2209, 0.4882, 0.9933], ["Ga", 0.5297, 0.2424, 0.9933], ["In", 0.7402, 0.9872, 0.9985], ["Ga", 0.5092, 0.7304, 0.9974], ["In", 0.7498, 0.5259, 0.9916], ["Si", 0.7681, 0.551, 0.7962], ["Si", 0.1832, 0.1195, 0.8418], ["Y", 0.2642, 0.5985, 0.7923], ["Y", 0.3711, 0.1774, 0.6476], ["Si", 0.984, 0.273, 0.8524], ["O", 0.1189, 0.5636, 0.4597], ["O", 0.5131, 0.6363, 0.7453], ["O", 0.0506, 0.9067, 0.7222], ["O", 0.493, 0.2627, 0.941], ["Si", 0.5808, 0.1908, 0.7571], ["O", 0.2276, 0.2835, 0.6514], ["O", 0.4103, 0.5266, 0.8305], ["O", 0.6763, 0.9515, 0.658], ["Y", 0.4922, 0.8787, 0.537], ["Si", 0.939, 0.7971, 0.9191], ["O", 0.3356, 0.3733, 0.9741], ["O", 0.5555, 0.721, 0.618], ["O", 0.7318, 0.1157, 0.6088], ["Si", 0.9283, 0.905, 0.7418], ["Si", 0.8582, 0.3581, 0.9305], ["O", 0.1201, 0.039, 0.809], ["O", 0.703, 0.2362, 0.7748], ["Si", 0.6277, 0.5934, 0.7231], ["O", 0.2245, 0.3732, 0.5609], ["O", 0.3997, 0.0185, 0.9182], ["Si", 0.8954, 0.097, 0.5179], ["O", 0.993, 0.6629, 0.7366], ["Y", 0.4819, 0.3582, 0.5218], ["O", 0.4797, 0.855, 0.724], ["Si", 0.6321, 0.0183, 0.6179], ["O", 0.9059, 0.273, 0.7394], ["O", 0.609, 0.4643, 0.7078], ["Si", 0.7252, 0.1465, 0.9366], ["O", 0.223, 0.15, 0.583], ["Y", 0.5381, 0.9291, 0.8985], ["O", 0.1202, 0.2394, 0.8459], ["O", 0.0761, 0.3832, 0.6997], ["O", 0.5605, 0.7198, 0.5212], ["O", 0.3172, 0.1468, 0.8366], ["O", 0.8873, 0.615, 0.8101], ["Si", 0.3175, 0.5471, 0.6888], ["Y", 0.6937, 0.9354, 0.7671], ["Y", 0.6078, 0.2643, 0.6004], ["Si", 0.3411, 0.5014, 0.872], ["O", 0.3326, 0.6842, 0.6017], ["O", 0.4119, 0.7984, 0.8738], ["Y", 0.2018, 0.0196, 0.7461], ["O", 0.3129, 0.2208, 0.5146], ["Si", 0.9902, 0.3261, 0.4992], ["O", 0.562, 0.5116, 0.4883], ["O", 0.6021, 0.0666, 0.7415], ["Y", 0.9091, 0.1249, 0.6199], ["O", 0.3711, 0.7413, 0.7888], ["O", 0.364, 0.0204, 0.7763], ["O", 0.2065, 0.7936, 0.4879], ["Si", 0.4196, 0.0852, 0.8126], ["O", 0.5245, 0.0989, 0.6261], ["Y", 0.1532, 0.0837, 0.5277], ["O", 0.8058, 0.4829, 0.9359], ["Si", 0.7992, 0.8883, 0.6625], ["O", 0.6253, 0.7481, 0.8926], ["O", 0.7629, 0.3659, 0.5896], ["Si", 0.0247, 0.2596, 0.716], ["O", 0.2436, 0.6007, 0.7247], ["O", 0.237, 0.7411, 0.9208], ["O", 0.0148, 0.4079, 0.5371], ["O", 0.4426, 0.7796, 0.9509], ["Si", 0.2076, 0.6292, 0.6155], ["O", 0.1611, 0.5254, 0.9347], ["O", 0.2621, 0.8533, 0.7146], ["O", 0.7577, 0.2679, 0.916], ["O", 0.9569, 0.1424, 0.8764], ["O", 0.675, 0.564, 0.8294], ["O", 0.9007, 0.9655, 0.6464], ["O", 0.5578, 0.0123, 0.4937], ["Y", 0.6621, 0.15, 0.8431], ["Si", 0.1037, 0.3312, 0.655], ["O", 0.9772, 0.0213, 0.489], ["Y", 0.0156, 0.0446, 0.9302], ["O", 0.5674, 0.4391, 0.572], ["O", 0.8861, 0.2318, 0.5042], ["O", 0.2007, 0.9887, 0.952], ["Si", 0.3638, 0.3059, 0.9338], ["O", 0.5149, 0.2717, 0.7271], ["Si", 0.6983, 0.4831, 0.5799], ["O", 0.4009, 0.8516, 0.6501], ["O", 0.1141, 0.1754, 0.7343], ["O", 0.5139, 0.0237, 0.8404], ["O", 0.0748, 0.1406, 0.9843], ["O", 0.393, 0.8907, 0.4606], ["O", 0.4141, 0.2714, 0.5813], ["O", 0.7253, 0.5608, 0.5408], ["Si", 0.427, 0.7227, 0.6353], ["O", 0.6528, 0.085, 0.9023], ["O", 0.6042, 0.94, 0.5801], ["O", 0.3932, 0.3876, 0.4632], ["O", 0.1324, 0.7221, 0.6371], ["O", 0.3986, 0.5961, 0.9028], ["O", 0.1797, 0.0484, 0.8842], ["O", 0.3494, 0.0379, 0.6911], ["O", 0.0923, 0.6652, 0.8085], ["Si", 0.6771, 0.6833, 0.6385], ["O", 0.952, 0.358, 0.8939], ["O", 0.3563, 0.3791, 0.8924], ["O", 0.7328, 0.6071, 0.7534], ["O", 0.8793, 0.0172, 0.762], ["Si", 0.6412, 0.6173, 0.5073], ["O", 0.053, 0.3839, 0.6138], ["O", 0.1008, 0.2481, 0.4892], ["O", 0.8737, 0.2243, 0.8191], ["O", 0.9042, 0.3167, 0.973], ["O", 0.2144, 0.5289, 0.8552], ["Y", 0.122, 0.7394, 0.6999], ["O", 0.7281, 0.6543, 0.4729], ["Y", 0.0306, 0.5312, 0.8597], ["O", 0.8013, 0.4226, 0.7855], ["O", 0.6741, 0.8844, 0.9494], ["O", 0.2756, 0.1991, 0.9294], ["Si", 0.3767, 0.9032, 0.6948], ["O", 0.5073, 0.1931, 0.799], ["O", 0.5082, 0.3216, 0.6539], ["Si", 0.8305, 0.2929, 0.7789], ["Si", 0.3716, 0.7312, 0.9129], ["Si", 0.1064, 0.4352, 0.5725], ["Si", 0.479, 0.7651, 0.761], ["O", 0.1929, 0.0144, 0.4652], ["Si", 0.2745, 0.9098, 0.4844], ["Si", 0.1392, 0.6593, 0.9379], ["O", 0.3032, 0.9567, 0.529], ["O", 0.9472, 0.8969, 0.8865], ["O", 0.1197, 0.6796, 0.9852], ["O", 0.9989, 0.3919, 0.8251], ["Si", 0.691, 0.7544, 0.9344], ["O", 0.7655, 0.0563, 0.5199], ["O", 0.928, 0.8226, 0.7833], ["O", 0.8236, 0.7272, 0.9261], ["O", 0.2373, 0.5286, 0.6491], ["O", 0.7827, 0.7723, 0.6367], ["O", 0.0054, 0.2236, 0.666], ["Si", 0.2752, 0.0627, 0.9206], ["O", 0.3831, 0.4362, 0.705], ["O", 0.8344, 0.0704, 0.9499], ["O", 0.9716, 0.0972, 0.5586], ["O", 0.7446, 0.0037, 0.8247], ["O", 0.5831, 0.7996, 0.7908], ["Y", 0.5331, 0.6719, 0.8415], ["O", 0.6543, 0.673, 0.6857], ["O", 0.6682, 0.1697, 0.4594], ["O", 0.598, 0.2126, 0.5324], ["O", 0.9303, 0.3947, 0.4617], ["Y", 0.9292, 0.0081, 0.8293], ["Si", 0.978, 0.6885, 0.7826], ["Si", 0.2914, 0.2524, 0.5623], ["O", 0.9731, 0.8583, 0.9617], ["O", 0.7137, 0.5659, 0.6186], ["Si", 0.6484, 0.1165, 0.5028], ["O", 0.1407, 0.5667, 0.5789], ["O", 0.655, 0.1474, 0.9794], ["O", 0.8218, 0.8645, 0.7116], ["Si", 0.5065, 0.3783, 0.6971], ["O", 0.6442, 0.6677, 0.9704], ["O", 0.0278, 0.6909, 0.9095], ["O", 0.4139, 0.6358, 0.6724]]}, "structure_after_r2scan": {"lattice_angstrom": [[11.782, 0.0, 0.0], [0.0, 11.782, 0.0], [0.0, 0.0, 33.518]], "sites_fractional": [["Ga", 0.0477, 0.9995, 0.4395], ["In", 0.2575, 0.2746, 0.454], ["Ga", 0.0156, 0.4948, 0.4298], ["In", 0.2111, 0.6905, 0.4402], ["Ga", 0.4935, 0.993, 0.439], ["In", 0.7863, 0.2769, 0.4404], ["Ga", 0.4931, 0.4794, 0.4384], ["In", 0.7475, 0.7416, 0.4272], ["As", 0.1321, 0.3613, 0.3928], ["As", 0.3831, 0.1367, 0.4023], ["As", 0.1215, 0.8556, 0.3939], ["As", 0.3914, 0.626, 0.3995], ["As", 0.628, 0.3742, 0.3953], ["As", 0.9076, 0.1273, 0.3995], ["As", 0.6162, 0.8831, 0.3935], ["As", 0.8966, 0.6256, 0.3903], ["Ga", 0.006, 0.2506, 0.3505], ["In", 0.2553, 0.0036, 0.3547], ["Ga", 0.0025, 0.7533, 0.3477], ["In", 0.2577, 0.5029, 0.3522], ["Ga", 0.5022, 0.2489, 0.3535], ["In", 0.7618, 0.0107, 0.3528], ["Ga", 0.4986, 0.7493, 0.3514], ["In", 0.751, 0.5019, 0.3501], ["As", 0.1151, 0.125, 0.3076], ["As", 0.385, 0.375, 0.3076], ["As", 0.1151, 0.625, 0.3076], ["As", 0.385, 0.875, 0.3076], ["As", 0.6151, 0.125, 0.3076], ["As", 0.885, 0.375, 0.3076], ["As", 0.6151, 0.625, 0.3076], ["As", 0.885, 0.875, 0.3076], ["Ga", 0.0, 0.0, 0.2636], ["In", 0.25, 0.25, 0.2636], ["Ga", 0.0, 0.5, 0.2636], ["In", 0.25, 0.75, 0.2636], ["Ga", 0.5, 0.0, 0.2636], ["In", 0.75, 0.25, 0.2636], ["Ga", 0.5, 0.5, 0.2636], ["In", 0.75, 0.75, 0.2636], ["As", 0.1151, 0.375, 0.2197], ["As", 0.385, 0.125, 0.2197], ["As", 0.1151, 0.875, 0.2197], ["As", 0.385, 0.625, 0.2197], ["As", 0.6151, 0.375, 0.2197], ["As", 0.885, 0.125, 0.2197], ["As", 0.6151, 0.875, 0.2197], ["As", 0.885, 0.625, 0.2197], ["Ga", 0.0, 0.25, 0.1757], ["In", 0.25, 0.0, 0.1757], ["Ga", 0.0, 0.75, 0.1757], ["In", 0.25, 0.5, 0.1757], ["Ga", 0.5, 0.25, 0.1757], ["In", 0.75, 0.0, 0.1757], ["Ga", 0.5, 0.75, 0.1757], ["In", 0.75, 0.5, 0.1757], ["As", 0.1151, 0.125, 0.1318], ["As", 0.385, 0.375, 0.1318], ["As", 0.1151, 0.625, 0.1318], ["As", 0.385, 0.875, 0.1318], ["As", 0.6151, 0.125, 0.1318], ["As", 0.885, 0.375, 0.1318], ["As", 0.6151, 0.625, 0.1318], ["As", 0.885, 0.875, 0.1318], ["Ga", 0.9928, 0.0051, 0.0921], ["In", 0.2493, 0.2568, 0.0868], ["Ga", 0.9934, 0.5069, 0.088], ["In", 0.2575, 0.7442, 0.0864], ["Ga", 0.4928, 0.0033, 0.0872], ["In", 0.7414, 0.2576, 0.0868], ["Ga", 0.4968, 0.4991, 0.0845], ["In", 0.745, 0.7527, 0.0875], ["As", 0.0978, 0.3749, 0.046], ["As", 0.3883, 0.1343, 0.0408], ["As", 0.1179, 0.8896, 0.0522], ["As", 0.3711, 0.607, 0.038], ["As", 0.6174, 0.3836, 0.037], ["As", 0.863, 0.1064, 0.0498], ["As", 0.5961, 0.8658, 0.0445], ["As", 0.8807, 0.6329, 0.0414], ["Ga", 0.9763, 0.2369, 0.0106], ["In", 0.2039, 0.0503, 0.0093], ["Ga", 0.0109, 0.7708, 0.0085], ["In", 0.2153, 0.4838, 0.9932], ["Ga", 0.5236, 0.2359, 0.9938], ["In", 0.7346, 0.9802, 0.9998], ["Ga", 0.5039, 0.7237, 0.9982], ["In", 0.7481, 0.5188, 0.9913], ["Si", 0.7604, 0.5419, 0.7939], ["Si", 0.1722, 0.1086, 0.8425], ["Y", 0.2612, 0.5954, 0.7938], ["Y", 0.3545, 0.1602, 0.6442], ["Si", 0.9746, 0.2614, 0.8539], ["O", 0.1179, 0.5612, 0.461], ["O", 0.51, 0.6308, 0.7437], ["O", 0.0431, 0.8973, 0.7222], ["O", 0.4859, 0.2549, 0.9417], ["Si", 0.5699, 0.1914, 0.7587], ["O", 0.2185, 0.2762, 0.6532], ["O", 0.407, 0.5273, 0.8334], ["O", 0.6667, 0.9395, 0.6576], ["Y", 0.5003, 0.8721, 0.5331], ["Si", 0.9297, 0.7889, 0.9196], ["O", 0.3278, 0.3667, 0.9741], ["O", 0.5455, 0.7144, 0.6167], ["O", 0.722, 0.108, 0.6115], ["Si", 0.9196, 0.8935, 0.741], ["Si", 0.849, 0.3508, 0.9314], ["O", 0.1084, 0.0284, 0.8099], ["O", 0.6942, 0.2242, 0.7783], ["Si", 0.6212, 0.5862, 0.7197], ["O", 0.2153, 0.3682, 0.5624], ["O", 0.3906, 0.0101, 0.9207], ["Si", 0.8989, 0.0947, 0.5179], ["O", 0.9877, 0.6552, 0.7358], ["Y", 0.4983, 0.3334, 0.5182], ["O", 0.474, 0.8514, 0.723], ["Si", 0.6234, 0.0081, 0.6173], ["O", 0.8942, 0.2623, 0.7403], ["O", 0.5955, 0.4628, 0.7006], ["Si", 0.7175, 0.137, 0.9376], ["O", 0.2284, 0.1472, 0.5834], ["Y", 0.528, 0.9193, 0.9012], ["O", 0.1109, 0.2291, 0.8475], ["O", 0.0654, 0.3738, 0.7012], ["O", 0.5732, 0.7136, 0.5183], ["O", 0.306, 0.1355, 0.8365], ["O", 0.88, 0.6046, 0.8078], ["Si", 0.308, 0.5456, 0.6893], ["Y", 0.6807, 0.9403, 0.7614], ["Y", 0.5985, 0.2569, 0.605], ["Si", 0.3348, 0.4945, 0.8736], ["O", 0.3227, 0.6773, 0.6016], ["O", 0.4045, 0.7858, 0.8753], ["Y", 0.1921, 0.0103, 0.7467], ["O", 0.3147, 0.2202, 0.5153], ["Si", 0.99, 0.3242, 0.4995], ["O", 0.5644, 0.5006, 0.4884], ["O", 0.5881, 0.0756, 0.7361], ["Y", 0.8988, 0.1212, 0.6197], ["O", 0.3748, 0.7345, 0.7896], ["O", 0.355, 0.0048, 0.7775], ["O", 0.2099, 0.7919, 0.4888], ["Si", 0.4089, 0.0704, 0.8139], ["O", 0.512, 0.083, 0.6251], ["Y", 0.1569, 0.0794, 0.5287], ["O", 0.7963, 0.4764, 0.9346], ["Si", 0.7915, 0.8791, 0.6606], ["O", 0.6188, 0.7403, 0.8935], ["O", 0.7611, 0.3544, 0.5932], ["Si", 0.0141, 0.25, 0.7172], ["O", 0.2394, 0.5979, 0.7267], ["O", 0.2277, 0.7357, 0.922], ["O", 0.0076, 0.4039, 0.5384], ["O", 0.4349, 0.7716, 0.952], ["Si", 0.1957, 0.6296, 0.6155], ["O", 0.1504, 0.5183, 0.9347], ["O", 0.2557, 0.8432, 0.7153], ["O", 0.7492, 0.2593, 0.918], ["O", 0.9472, 0.1294, 0.877], ["O", 0.6667, 0.5616, 0.8264], ["O", 0.8914, 0.9596, 0.6453], ["O", 0.5686, 0.01, 0.4892], ["Y", 0.6494, 0.1385, 0.844], ["Si", 0.0944, 0.3226, 0.6565], ["O", 0.9831, 0.0194, 0.49], ["Y", 0.0072, 0.0353, 0.9305], ["O", 0.5705, 0.4218, 0.5697], ["O", 0.8875, 0.2288, 0.5044], ["O", 0.1908, 0.983, 0.9534], ["Si", 0.3567, 0.298, 0.9341], ["O", 0.5071, 0.2941, 0.7377], ["Si", 0.6982, 0.4697, 0.5797], ["O", 0.391, 0.8456, 0.6497], ["O", 0.1028, 0.1663, 0.7361], ["O", 0.5003, 0.0108, 0.8432], ["O", 0.0666, 0.1389, 0.9837], ["O", 0.3971, 0.8871, 0.4614], ["O", 0.4113, 0.2752, 0.5829], ["O", 0.7283, 0.5467, 0.5406], ["Si", 0.4176, 0.7173, 0.6344], ["O", 0.6471, 0.0732, 0.9034], ["O", 0.6058, 0.9302, 0.5785], ["O", 0.3957, 0.38, 0.4632], ["O", 0.1236, 0.7279, 0.6354], ["O", 0.3828, 0.584, 0.9077], ["O", 0.1717, 0.0384, 0.8851], ["O", 0.3358, 0.0299, 0.6913], ["O", 0.0853, 0.6558, 0.8084], ["Si", 0.6686, 0.677, 0.6363], ["O", 0.9451, 0.3439, 0.896], ["O", 0.3511, 0.3697, 0.8923], ["O", 0.7282, 0.5888, 0.7496], ["O", 0.8687, 0.0065, 0.7604], ["Si", 0.6474, 0.6036, 0.5062], ["O", 0.0453, 0.3776, 0.6154], ["O", 0.1017, 0.2474, 0.4904], ["O", 0.8672, 0.2127, 0.8201], ["O", 0.891, 0.3196, 0.9758], ["O", 0.2087, 0.5188, 0.8553], ["Y", 0.1153, 0.7314, 0.6988], ["O", 0.7356, 0.6318, 0.4707], ["Y", 0.0249, 0.5221, 0.8597], ["O", 0.7912, 0.4109, 0.7871], ["O", 0.6653, 0.8751, 0.9513], ["O", 0.268, 0.1914, 0.9302], ["Si", 0.3676, 0.8963, 0.6946], ["O", 0.4983, 0.1764, 0.8006], ["O", 0.4952, 0.2923, 0.6601], ["Si", 0.8217, 0.2819, 0.7806], ["Si", 0.3625, 0.7208, 0.9145], ["Si", 0.0982, 0.4298, 0.5741], ["Si", 0.4777, 0.7595, 0.7595], ["O", 0.1962, 0.0124, 0.4658], ["Si", 0.2777, 0.9079, 0.4846], ["Si", 0.1301, 0.6524, 0.9383], ["O", 0.309, 0.955, 0.5289], ["O", 0.9343, 0.8874, 0.8866], ["O", 0.1126, 0.6715, 0.9858], ["O", 0.9878, 0.3818, 0.8271], ["Si", 0.683, 0.7459, 0.9355], ["O", 0.7686, 0.0541, 0.5169], ["O", 0.923, 0.8136, 0.783], ["O", 0.8157, 0.7183, 0.9284], ["O", 0.2198, 0.5337, 0.6515], ["O", 0.7754, 0.7648, 0.6336], ["O", 0.9966, 0.2142, 0.6673], ["Si", 0.2662, 0.0549, 0.9216], ["O", 0.3699, 0.4313, 0.7032], ["O", 0.8279, 0.0636, 0.9516], ["O", 0.9703, 0.095, 0.5594], ["O", 0.7306, 0.9972, 0.8213], ["O", 0.5846, 0.7969, 0.7875], ["Y", 0.5301, 0.673, 0.8397], ["O", 0.6481, 0.6718, 0.6839], ["O", 0.6504, 0.2185, 0.4749], ["O", 0.5849, 0.177, 0.5437], ["O", 0.93, 0.3927, 0.4622], ["Y", 0.9157, 0.9975, 0.8287], ["Si", 0.9722, 0.6795, 0.7818], ["Si", 0.2918, 0.2544, 0.5625], ["O", 0.9665, 0.8514, 0.9617], ["O", 0.7024, 0.5575, 0.6175], ["Si", 0.646, 0.1148, 0.5072], ["O", 0.1289, 0.5623, 0.5802], ["O", 0.6472, 0.1384, 0.9805], ["O", 0.8149, 0.854, 0.7097], ["Si", 0.4929, 0.3714, 0.6986], ["O", 0.6371, 0.6593, 0.9717], ["O", 0.0187, 0.6833, 0.91], ["O", 0.4048, 0.6322, 0.6721]]}, "definitions": "The barrier for holes is the channel's valence edge less the insulator's, and that for electrons is the insulator's conduction edge less the channel's. By our own rule, the glass's valence edge passes over one filled level for every 20 anions, which in oxides usually puts it 0.2 to 0.7 eV under the highest, and with nitrogen can put it further. Its conduction edge passes over up to as many empty levels that are spread over fewer than ten atoms.", "run_times": ["r²SCAN and HSE06 on the channel's crystal in our DFT code (8 atoms): 279 s on 16 vCPUs (AMD EPYC).", "melt, quench and vibrations of the glass with PET-MAD, 6 runs (114 atoms): 1,018 to 1,078 s each on 4 vCPUs (Intel Xeon).", "r²SCAN relaxation of the glass in our DFT code, 6 runs (114 atoms): 362 to 572 s each on 16 vCPUs (AMD EPYC, Intel Xeon).", "levels of the glass in our DFT code, once with HSE06 and twice with dielectric-dependent PBE0, 6 runs (114 atoms): 192 to 746 s each on 16 vCPUs (AMD EPYC, Intel Xeon).", "melt and quench of the insulator on the channel with PET-MAD, 10 runs (251 atoms): 561 to 1,678 s each on 16 vCPUs (AMD EPYC, Intel Xeon).", "r²SCAN relaxation of the stack in our DFT code, 10 runs (251 atoms): 242 to 694 s each on 16 vCPUs (AMD EPYC, Intel Xeon)."]}